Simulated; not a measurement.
{"formula": "Sc2Se", "space_group": "C2/m", "property": "plasma frequency and Fermi velocity", "method": {"name": "r²SCAN", "program": "The DFT code and BoltzTraP2 26.3.1", "known_error": "In our tests on 28 metals, its plasma frequencies missed the measured ones by 13% in the median and were mostly too high, most of all in the magnets Fe and FeSn, at 1.7 and 2.6 times the measured."}, "notes": ["BoltzTraP2 interpolated the bands from 448 irreducible k-points. The sums over the Fermi surface are at 300 K, without spin–orbit coupling. The plasma frequency is Drude's, unscreened. All electrons are taken to have one mean free path λ, which isn't calculated. Correlations that make electrons heavier are left out."], "caution": "The crystal's structure or ground state is in some doubt; see the notes after the results.", "structure": {"cell": {"a": 10.615, "b": 3.555, "c": 7.539, "beta": 118.88}, "sites": [["Sc", "4i", 0.0654, 0, 0.3421], ["Sc", "4i", 0.3506, 0, 0.9501], ["Se", "4i", 0.3345, 0, 0.3188]], "relaxed_in": "r²SCAN", "starting_structure": "a calculated one from the Alexandria database"}, "values": {"plasma_frequency_eV": 2.38, "rms_fermi_velocity_1e5_m_per_s": 2.66, "resistivity_times_mean_free_path_1e-16_ohm_m2": 24.7, "lowest_plasma_frequency_eV": 1.83, "highest_plasma_frequency_eV": 2.78, "resistivity_times_mean_free_path_along_best_axis_1e-16_ohm_m2": 16.1, "resistivity_times_mean_free_path_along_worst_axis_1e-16_ohm_m2": 45.0}, "ground_state": {"method": "r²SCAN", "program": "dft", "energy_above_hull_meV_per_atom": 105, "magnetic_order": "none"}, "notes_on_the_results": {"notes": ["The plasma frequency is 2.78 eV along b, 2.44 at 16° from [101] and 1.83 at 6° from [10−1], with a root mean square of 2.38. On their own k-mesh, these sums have 0.64 states per eV and atom at the Fermi level.", "The resistivity times λ is 16.1 × 10⁻¹⁶ Ω m² along b, 27.2 at 17° from [101] and 45.0 at 5° from [10−1], with a harmonic mean of 24.7.", "The remaining notes are on the crystal's structure and ground state.", "Another structure of this formula, one built by analogy with a form of Sc₂Te, in space group Pnma, lies 79 meV per atom below the crystal."]}, "run_times": {"this_property": ["r²SCAN single point with band energies, 3 runs (6 atoms, 432 k-points): from 9 s (bands at 448 k-points) to 11 s (bands at 320 k-points) on 16 vCPUs (AMD EPYC), summing to 30 s.", "BoltzTraP2, band interpolation and Boltzmann transport, 2 runs (6 atoms, 5 bands): 4 s (182 irreducible k-points) and 4 s (448 irreducible k-points) on 4 vCPUs (AMD EPYC).", "Together these used 8.5 vCPU-minutes."]}}